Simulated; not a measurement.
{"conductor": "RuAl (CsCl type)", "boundary": "Σ9 (221)[1-10] symmetric tilt boundary", "disorientation_deg": 38.9, "guest": "F as an interstitial", "series": ["The resistance that guests add to the Σ9 (221)[1-10] symmetric tilt boundary of RuAl (CsCl type)", "The resistance that F adds to conductors' grain boundaries"], "method": "Landauer transmission at zero bias between two semi-infinite perfect crystals, from plane-wave PAW DFT in our DFT code, in r²SCAN, PBEsol and LAK (the meta-GGA of Lebeda, Aschebrock and Kümmel), all on one structure. The junction's potential comes from a slab of 98 atoms, with about 15 Å or more of each crystal, k-points that span 38 Å or more, a Gaussian smearing of 0.1 eV and no search for lower electronic states. Each crystal's potential comes from a bulk run of its own. The plane waves fade out smoothly around 570 eV in r²SCAN, 510 eV in PBEsol and 570 eV in LAK. The conductance per area, G, is averaged over the electrons' energies at 300 K, with the atoms at rest, and is summed over 660 inequivalent k-points in r²SCAN, which the program refined. With G₁ and G₂ the perfect crystals' ballistic conductances, the specific resistance is 1/G − (1/G₁ + 1/G₂)/2, a formula that takes the arriving electrons' directions to be randomised. 1 fΩ m² is 10⁻¹⁵ Ω m². Those sizes and methods are of the cell with 3.75 guests per nm². The clean boundary has the same cutoffs, in its own repeat.", "structure_found_by": "The clean boundary is flat, ordered and at 0 K. 1,009 trials on interatomic potentials, ranked by the learned potential PET-MAD, proposed its forms, at the crystal's own composition. r²SCAN relaxed the best in a periodic bicrystal, whose boundaries are about 12 Å apart, and this is the lowest that ended soundly, or the simplest that ties with it. It was then set between two perfect crystals at r²SCAN's lattice, which were held at the offset of that bicrystal's grains, and r²SCAN relaxed the 19 Å between them again, in a slab with about 7 Å or more of each. At 1.25 guests per nm², a learned potential proposed the guest's sites, r²SCAN relaxed 6 of them, and the lowest sound one was taken. Each denser cell starts from that site in a smaller repeat, with no new search, so it needn't be the lowest form at its coverage, and whether it would form wasn't calculated. Every cell was relaxed as a bicrystal with guests at one of its two boundaries, whose grains could part and slide, and then between perfect crystals as the clean one was. The guests are an ordered array, and not a random one. The dilute guest had no moment over 0.1 μB, so no cell has spin.", "tests": "On 15 ordered grain boundaries in 11 conductors, 25 Å of each crystal in the slab changed the resistance by at most 0.5%. Relaxing a region about 10 Å thicker around each of those boundaries changed its resistance by at most 2%. As a second code, SIESTA with TBtrans repeated 200 of our smaller ordered boundaries in PBEsol, on the same structures and by the same formula. Of those, 95 had a guest, and 183 were drawn at random. It gave no result on 2 more. Our DFT code's whole resistance differed from SIESTA's by a median 1.3%, and by at most 20%. In seven null tests, in which the guest was the host's own atom in a shaken supercell, the resistance came within 1.5% of the clean boundary's, and our margin for a real change is twice that. Without the refined run, what the guests add in the main method moved by a median 0.2% of the clean boundary's resistance, and by at most 3%, in 51 cells of 19 cases. A null test at copper's coherent twin was then 3.6% off, so without that run the margin is 7% at a boundary that reflects under a tenth.", "lab_check": "We found no usable measurement of what a known amount of an impurity adds to a boundary's resistance. On elemental metals' clean boundaries this method missed its lab check, as in earlier studies, since real polycrystals resisted up to several times as much.", "the_dilute_site": {"about": "In r²SCAN, PBEsol and RPBE, on r²SCAN's structures, scaled to each method's lattice, at a fixed length and at 0 K. A negative energy favours the boundary over the guest's lowest such site in the bulk. In 20 tests, twice the area moved such an energy by about 0.04 eV on average (3 to 6% of the mean size), and by 0.2 eV at most. The lab check above isn't of these energies.", "sort": "an added atom", "distance_from_the_boundary's_plane_A": 0.5, "segregation_energy_eV": {"r²SCAN": -2.68, "PBEsol": -2.63, "RPBE": -2.52}}, "by_coverage": [{"guests_per_nm2": 1.25, "guests'_spacing_along_their_rows_and_between_those_A": [8.9, 8.9], "doubts": ["Some of these results are doubtful; see the notes after them."], "results": {"r²SCAN": {"specific_resistance_fOhm_m2": 1.05, "conductance_per_fOhm_m2": 0.5632, "perfect_crystal's_ballistic_conductance_per_fOhm_m2": 1.38, "percent_of_channels_reflected": 59.2, "program's_estimate_of_the_k_sum's_error_in_the_conductance_percent": 0.8}, "PBEsol": {"specific_resistance_fOhm_m2": 0.99, "conductance_per_fOhm_m2": 0.5827, "perfect_crystal's_ballistic_conductance_per_fOhm_m2": 1.38, "percent_of_channels_reflected": 57.7, "program's_estimate_of_the_k_sum's_error_in_the_conductance_percent": 0.8}, "LAK": {"specific_resistance_fOhm_m2": 1.14, "conductance_per_fOhm_m2": 0.5353, "perfect_crystal's_ballistic_conductance_per_fOhm_m2": 1.38, "percent_of_channels_reflected": 61.1, "program's_estimate_of_the_k_sum's_error_in_the_conductance_percent": 0.9}}, "clean_boundary's_specific_resistance_fOhm_m2": {"r²SCAN": 0.85, "PBEsol": 0.819, "LAK": 0.901}, "added_resistance_fOhm_m2": {"r²SCAN": 0.2, "PBEsol": 0.171, "LAK": 0.241}, "added_as_percent_of_the_clean": {"r²SCAN": 24, "PBEsol": 21, "LAK": 27}, "agreement": "All 3 methods with a value have it raise the resistance, by 21% to 27%.", "in_r²SCAN": {"guest's_neighbours_within_1.25_times_its_shortest_bonds_A": {"Al": [1.86, 2.01], "Ru": [2.38, 2.38]}, "widening_over_the_clean_boundary_A": 0.09, "grains'_slide_from_the_start_A": 0.01, "largest_change_in_a_distance_under_3.5_A_from_the_start_A": 0.03, "guest's_Bader_charge_e": -0.96}, "notes_on_the_results": {"doubts": ["In r²SCAN and PBEsol and LAK this cell or the clean one lacks the second, refined self-consistent run, so their difference is less sure."]}}, {"guests_per_nm2": 3.75, "guests'_spacing_along_their_rows_and_between_those_A": [4.2, 6.3], "doubts": ["Some of these results are doubtful; see the notes after them."], "results": {"r²SCAN": {"specific_resistance_fOhm_m2": 1.35, "conductance_per_fOhm_m2": 0.4827, "perfect_crystal's_ballistic_conductance_per_fOhm_m2": 1.38, "percent_of_channels_reflected": 65.0, "program's_estimate_of_the_k_sum's_error_in_the_conductance_percent": 0.8}, "PBEsol": {"specific_resistance_fOhm_m2": 1.28, "conductance_per_fOhm_m2": 0.4989, "perfect_crystal's_ballistic_conductance_per_fOhm_m2": 1.38, "percent_of_channels_reflected": 63.8, "program's_estimate_of_the_k_sum's_error_in_the_conductance_percent": 0.7}, "LAK": {"specific_resistance_fOhm_m2": 1.42, "conductance_per_fOhm_m2": 0.4668, "perfect_crystal's_ballistic_conductance_per_fOhm_m2": 1.38, "percent_of_channels_reflected": 66.1, "program's_estimate_of_the_k_sum's_error_in_the_conductance_percent": 0.6}}, "clean_boundary's_specific_resistance_fOhm_m2": {"r²SCAN": 0.85, "PBEsol": 0.819, "LAK": 0.901}, "added_resistance_fOhm_m2": {"r²SCAN": 0.496, "PBEsol": 0.461, "LAK": 0.516}, "added_as_percent_of_the_clean": {"r²SCAN": 58, "PBEsol": 56, "LAK": 57}, "agreement": "All 3 methods with a value have it raise the resistance, by 56% to 58%.", "in_r²SCAN": {"guest's_neighbours_within_1.25_times_its_shortest_bonds_A": {"Al": [1.8, 2.32, 2.57], "Ru": [2.42, 2.42]}, "widening_over_the_clean_boundary_A": 0.27, "grains'_slide_from_the_start_A": 0.09, "largest_change_in_a_distance_under_3.5_A_from_the_start_A": 0.31, "guest's_Bader_charge_e": -0.92}, "notes_on_the_results": {"doubts": ["In r²SCAN and PBEsol and LAK this cell or the clean one lacks the second, refined self-consistent run, so their difference is less sure."]}}], "the_boundary": {"about": "In r²SCAN, for the clean boundary in the periodic bicrystal. A bond joins unlike atoms within 3.23 Å. An atom is disturbed if its neighbours lie, as a root mean square, over a tenth of the shortest bond from their places in either grain.", "lattice_constants_A": [2.983, 2.983, 2.983], "energy_J_m2": 1.582, "excess_volume_A3_per_A2": 0.28, "repeat's_area_A2": 26.7, "the_boundary's_plane_is": "a mirror", "disturbed_atoms_per_nm2": 41.2, "net_bonds_missing_per_nm2": 7.5, "shortest_distances_A": {"bicrystal": {"Al–Al": 2.75, "Al–Ru": 2.34, "Ru–Ru": 2.53}, "bulk": {"Al–Al": 2.98, "Al–Ru": 2.58, "Ru–Ru": 2.98}}}, "structure_at_3.75_guests_per_nm2": {"guest's_place_among_the_atoms_between_counted_from_0": 17, "repeat_in_the_plane_A": [[4.2186, 0.0, 0.0], [2.1093, 6.328, 0.0]], "lower_crystal": {"fills_the_heights_below_A": 2.867, "vectors_A": [[4.2186, 0.0, 0.0], [-2.1093, 6.328, 0.0], [0.0, -2.8124, 0.9943]], "atoms_A": [["Ru", 2.11, 0.003, 6.098], ["Al", 2.11, -0.7, 8.584]]}, "atoms_between_A": [["Ru", 4.219, 2.115, 3.108], ["Al", 2.11, 0.708, 3.607], ["Ru", 2.11, 5.626, 4.115], ["Al", 4.219, 4.219, 4.615], ["Ru", 2.11, 2.82, 5.102], ["Al", 4.219, 1.426, 5.585], ["Ru", 2.11, 0.007, 6.086], ["Al", 2.11, 4.908, 6.624], ["Ru", 4.219, 3.527, 7.112], ["Al", 2.11, 2.125, 7.586], ["Ru", 4.219, 0.711, 8.044], ["Al", 4.219, 5.673, 8.545], ["Ru", 2.11, 4.226, 9.16], ["Al", 4.219, 2.712, 9.575], ["Ru", 2.11, 1.439, 10.105], ["Al", 4.219, 0.059, 10.48], ["Ru", 4.218, 4.755, 10.929], ["F", 2.108, 4.755, 12.124], ["Al", 2.109, 0.558, 12.326], ["Ru", 4.219, 2.046, 12.343], ["Al", 2.11, 3.209, 13.036], ["Ru", 4.219, 4.726, 13.693], ["Al", 2.11, 6.311, 14.167], ["Ru", 2.109, 1.28, 14.611], ["Al", 4.219, 2.644, 15.089], ["Ru", 2.109, 4.142, 15.479], ["Al", 4.219, 5.548, 16.152], ["Ru", 4.219, 0.62, 16.617], ["Al", 2.109, 2.043, 17.084], ["Ru", 4.219, 3.428, 17.561], ["Al", 2.109, 4.819, 18.05], ["Ru", 4.219, 6.246, 18.596], ["Al", 4.219, 1.329, 19.081], ["Ru", 2.109, 2.729, 19.571], ["Al", 4.219, 4.126, 20.055], ["Ru", 2.109, 5.533, 20.56], ["Al", 2.109, 0.616, 21.068], ["Ru", 4.219, 2.022, 21.564]], "upper_crystal": {"fills_the_heights_above_A": 21.806, "vectors_A": [[-4.2186, 0.0, 0.0], [2.1093, -6.328, 0.0], [0.0, 2.8124, 0.9943]], "atoms_A": [["Ru", 2.109, -0.091, 18.575], ["Al", 2.109, 0.612, 21.061]]}}, "run_times": ["r²SCAN relaxation between two leads, in our DFT code (65 atoms): 10 s on one H200.", "r²SCAN relaxation of a bicrystal and its third vector, in our DFT code, 2 runs (144 to 145 atoms): 88 to 115 s each on 32 vCPUs (AMD EPYC, AMD EPYC 9755).", "r²SCAN relaxation between two leads, in our DFT code, 2 runs (66 to 193 atoms): 219 to 932 s each on 32 vCPUs (AMD EPYC 9755, Intel Xeon).", "r²SCAN transmission in our DFT code, in which at least one calculation stopped for want of memory (289 atoms): 460 s on 32 vCPUs (AMD EPYC).", "r²SCAN transmission in our DFT code (289 atoms): 455 s on one H100.", "PBEsol transmission in our DFT code, 3 runs (97 to 289 atoms): 510 to 35,507 s each on 32 vCPUs (AMD EPYC 9755, Intel Xeon).", "LAK transmission in our DFT code, in which at least one calculation stopped for want of memory (289 atoms): 517 s on 32 vCPUs (AMD EPYC).", "LAK transmission in our DFT code (289 atoms): 430 s on one H100.", "r²SCAN transmission in our DFT code, 2 runs (97 to 98 atoms): 742 to 1,232 s each on 32 vCPUs (AMD EPYC 9755).", "LAK transmission in our DFT code, 2 runs (97 to 98 atoms): 640 to 938 s each on 32 vCPUs (AMD EPYC, AMD EPYC 9755).", "r²SCAN relaxation of a bicrystal and its third vector, in our DFT code, 2 runs (48 to 49 atoms): 28 to 150 s each on 16 vCPUs (AMD EPYC, AMD EPYC 9755)."]}